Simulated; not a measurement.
{"formula": "Ag2MgCoF6", "space_group": "P2_1/c", "property": "electric field gradients and quadrupole couplings", "method": {"name": "r²SCAN+U (U = 2.3 eV on Co)", "program": "dft", "known_error": "In our tests on 74 crystals, none a known magnet or with a U, 83 quadrupole couplings lay typically 10% from the measured ones, but small ones can be far off, and in four salts with nearly degenerate d orbitals Fe's Mössbauer splittings were mostly 1.6 to 3 times too large."}, "notes": ["The gradients are for atoms at rest. Vzz is the tensor's principal value of largest size. A coupling is the size of eQVzz/h, for the isotope's tabulated quadrupole moment Q (Stone, IAEA, INDC(NDS)-0833, 2021). A site's number counts its element's sites in the structure's order.", "The gradients are those of the magnetic state, whose order, uneven filling of the orbitals or slight distortion can give a site a gradient or an asymmetry that the structure's symmetry forbids. Where it makes a site's atoms differ, the largest is given. An NQR line leaves out the hyperfine field of that order, which would split it.", "The remaining notes are on the crystal's structure and ground state.", "In our tests on five chlorides and bromides, the gap in r²SCAN with a U was up to 1.5 eV too narrow. We have tested no fluoride, whose gap may be several eV too narrow.", "r²SCAN+U can choose the wrong magnetic order, or give one to a crystal that really has none."], "caution": "The crystal's structure or ground state is in some doubt; see the notes after the results.", "structure": {"cell": {"a": 5.594, "b": 5.583, "c": 9.615, "beta": 125.43}, "sites": [["Ag", "4e", 0.2439, 0.0238, 0.7504], ["Mg", "2a", 0, 0, 0], ["Co", "2d", 0.5, 0, 0.5], ["F", "4e", 0.1757, 0.2273, 0.4563], ["F", "4e", 0.2296, 0.7223, 0.4594], ["F", "4e", 0.3263, 0.0149, 0.246]], "relaxed_in": "r²SCAN+U (U = 2.3 eV on Co)", "starting_structure": "a calculated one from the Alexandria database"}, "values": {"sites": {"Ag": {"Vzz_1e21_V_per_m2": -2.99, "asymmetry": 0.14}, "Mg": {"Vzz_1e21_V_per_m2": 0.085, "asymmetry": 0.53, "isotope": "25Mg", "quadrupole_coupling_size_MHz": 0.408, "highest_NQR_line_MHz": 0.117}, "Co": {"Vzz_1e21_V_per_m2": 9.52, "asymmetry": 0.11, "Vzz_axis": "at 55° to its shortest bond (to F)", "isotope": "59Co", "quadrupole_coupling_size_MHz": 96.7, "highest_NQR_line_MHz": 20.7}, "F1": {"Vzz_1e21_V_per_m2": 4.45, "asymmetry": 0.35}, "F2": {"Vzz_1e21_V_per_m2": 4.57, "asymmetry": 0.36}, "F3": {"Vzz_1e21_V_per_m2": 4.29, "asymmetry": 0.49}}}, "ground_state": {"method": "r²SCAN+U", "program": "dft", "energy_above_hull_meV_per_atom": 2, "magnetic_order": "antiferromagnetic", "kind_of_order_is_decided_in_this_method": false}, "notes_on_the_results": {"notes": ["Among the atoms of Co, Vzz lies along 2 different directions.", "By Löwdin's projections, Co's d orbitals hold 7.18 electrons, and dxy + dx²−y² − (dxz + dyz)/2 − dz² is +0.34, with z along the axis of Vzz. These counts move charge from anions to cations, so they compare only between sites with like neighbours, and to about 0.03 electron. A positive imbalance makes Vzz more positive, but uneven p orbitals, which aren't counted, often outweigh it.", "The remaining notes are on the crystal's structure and ground state.", "The magnetic order is undecided, since the lowest states are too close to rank with confidence.", "The gap depends on the order: in r²SCAN+U and on the same k-points, another state, with a net moment of 3.0 μB per formula unit, has a gap that is 0.07 eV narrower.", "The electrons with a U may settle in several states, and this is the lowest that a search found in this cell."]}, "run_times": {"this_property": ["r²SCAN+U single point with electric field gradients (20 atoms, 150 k-points, spin-polarised): 53 s on 16 vCPUs (AMD EPYC).", "r²SCAN+U single point (20 atoms, 150 k-points, spin-polarised): 65 s on 16 vCPUs (AMD EPYC).", "Together these used 31 vCPU-minutes."]}}